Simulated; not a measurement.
{"formula": "Zr2ON2", "space_group": "P1", "property": "point defect", "of": {"defect": "N on O's site", "site": ["O", "1a", 0.2908, 0.3005, 0.824]}, "method": {"name": "r²SCAN supercell at one k-point, searched from several starting structures in PBEsol, relaxed in VASP, given its energies by single points in our DFT code, corrected for its size, and set against HSE06's band edges", "program": "VASP 6.6.1 for the supercells' structures, with our DFT code for their energies, our DFT code for the band edges and the permittivity, and pydefect 0.10.1 for the correction", "known_error": "This sort of defect wasn't checked systematically, but donors' levels deeper than 0.1 eV were 0.4 eV from measured ones on average, and anion vacancies' 0.6 eV, and localised holes were up to 0.8 eV too deep; formation energies were 0.5 eV off for Schottky and Frenkel pairs, nearly all in halides, and a like calculation of neutral oxygen vacancies was 0.8 eV off. All those tests but the oxygen vacancies' had VASP's energies for the supercells, and not our DFT code's. The cells weren't relaxed again in our DFT code, which would usually change the energies only slightly."}, "notes": ["The remaining notes are on the crystal's structure and ground state.", "The gap in r²SCAN is typically 20 to 30% too narrow, by our tests."], "caution": "Some of these results are doubtful; see the notes after them.", "structure": {"cell": {"a": 8.784, "b": 8.788, "c": 8.79, "alpha": 109.63, "beta": 109.41, "gamma": 109.35}, "sites": [["Zr", "1a", 0, 0, 0], ["Zr", "1a", 0.0012, 0.4944, 0.5106], ["Zr", "1a", 0.0302, 0.2719, 0.8198], ["Zr", "1a", 0.21, 0.2385, 0.5383], ["Zr", "1a", 0.2387, 0.0142, 0.7858], ["Zr", "1a", 0.2442, 0.5279, 0.2992], ["Zr", "1a", 0.2882, 0.8159, 0.0389], ["Zr", "1a", 0.4627, 0.7696, 0.749], ["Zr", "1a", 0.4892, 0.0564, 0.5672], ["Zr", "1a", 0.5119, 0.5708, 0.0764], ["Zr", "1a", 0.529, 0.2729, 0.3287], ["Zr", "1a", 0.7157, 0.7443, 0.5426], ["Zr", "1a", 0.7391, 0.5291, 0.7797], ["Zr", "1a", 0.7413, 0.0186, 0.2923], ["Zr", "1a", 0.7876, 0.3154, 0.0439], ["Zr", "1a", 0.9616, 0.7697, 0.2564], ["O", "1a", 0.0242, 0.7512, 0.0315], ["O", "1a", 0.2342, 0.5567, 0.0456], ["O", "1a", 0.2908, 0.3005, 0.824], ["O", "1a", 0.4725, 0.4809, 0.2714], ["O", "1a", 0.5227, 0.0641, 0.8366], ["O", "1a", 0.7342, 0.2477, 0.2363], ["O", "1a", 0.7813, 0.2852, 0.7797], ["O", "1a", 0.9894, 0.0372, 0.2551], ["N", "1a", 0.0071, 0.2542, 0.0601], ["N", "1a", 0.0186, 0.5684, 0.2999], ["N", "1a", 0.2052, 0.7559, 0.7557], ["N", "1a", 0.2159, 0.9833, 0.5178], ["N", "1a", 0.2618, 0.49, 0.5256], ["N", "1a", 0.2816, 0.0721, 0.0606], ["N", "1a", 0.4769, 0.3012, 0.5524], ["N", "1a", 0.4851, 0.7976, 0.5154], ["N", "1a", 0.5129, 0.0191, 0.324], ["N", "1a", 0.5205, 0.7866, 0.0185], ["N", "1a", 0.7003, 0.5104, 0.012], ["N", "1a", 0.72, 0.7672, 0.8053], ["N", "1a", 0.7611, 0.7989, 0.3323], ["N", "1a", 0.7878, 0.5335, 0.556], ["N", "1a", 0.974, 0.2637, 0.5613], ["N", "1a", 0.9777, 0.9957, 0.742]], "relaxed_in": "r²SCAN", "starting_structure": "a calculated one from the Materials Project"}, "values": {"host_band_gap_eV": 2.65, "stable_charges": [0, -1], "further_charges_may_be_stable": true, "transition_levels": [{"charges": "0/-1", "above_valence_band_eV": 0.03, "below_conduction_band_eV": 2.62}], "formation_energy_with_fermi_level_at_valence_band_top_eV": {"0": 2.02, "-1": 2.04}, "formation_energy_with_fermi_level_in_mid_gap_eV": 0.72, "growth_for_these_energies": {"favours_the_defect": "most", "chemical_potentials_from_elements_at_0_K_eV": {"N": -1.03, "O": -4.2}, "in_equilibrium_with": ["N₂ gas at 1000 K and 1 bar", "solid ZrN from our own calculations"]}, "opposite_growth": {"chemical_potentials_from_elements_at_0_K_eV": {"N": -1.08, "O": -4.2}, "in_equilibrium_with": ["solid ZrN from our own calculations", "solid Zr₄O₅N₂ from the Materials Project"], "adds_to_formation_energy_eV": 0.05}, "unpaired_electrons": {"0": 1, "-1": 0}}, "ground_state": {"method": "r²SCAN", "program": "our DFT code", "energy_above_hull_meV_per_atom": 0, "magnetic_order": "none"}, "notes_on_the_results": {"notes": ["Charges from +1 to −1 were calculated, in a supercell of 80 atoms whose images lie 10.1 Å apart. There, at one mean-value k-point, away from Γ, VASP relaxed twelve defect structures with PBEsol, and then, with r²SCAN, the best at each charge that the defect held. A relaxation stops, often at its first step in the second functional, once it is predicted to gain under 4 meV more in the first or 8 meV in the second, and that gain is counted. One that runs out of steps may have up to 50 meV left. The size correction (after Kumagai and Oba) uses a static permittivity of 26 to 30 by axis. Of three sites it is on the one that is lowest at a charge of −1, by 0.02 and 0.05 eV in PBEsol. Its other charges were started only there, and on another site its levels may differ. Of the eight sites that O has, only three were calculated.", "Aligned by the mean electrostatic potential, HSE06's valence-band top lies 0.48 eV below r²SCAN's, and its conduction-band bottom 0.22 eV above r²SCAN's, whose gap is 1.96 eV with the supercell's settings. Unless it is said below, a deep level stays put while those edges move, so its depth changes by that edge's shift.", "The formation energies and levels are from single points in our DFT code with r²SCAN, at the same k-point, on the structures that VASP relaxed: the perfect cell's and the defect's at charges of +1 and −1, and also as the trapped hole distorts it. The elements' energies are our DFT code's too, as the chemical potentials are. The structures, the spins and the orbitals that decide which states count are VASP's. So are r²SCAN's own gap and band edges above.", "At the level (0/−1) the hole is localised on a pair of N that were 2.82 Å apart, though it is at the point of spreading. Its energy is taken from the orbital that it empties, in the distorted cell with that orbital filled, since r²SCAN would spread it out, and moves with the valence-band top from r²SCAN to HSE06. In our tests holes that spread this far over their neighbours came out 0.2 to 0.3 eV too deep in a cell of the usual size. So this acceptor may really be shallow. It isn't known whether the defect can turn positive, since no starting structure put a second hole into the first one's distortion.", "At a charge of −1, it has 4 Zr at 2.13 to 2.19 Å, where O had 4 Zr at 2.18 to 2.29 Å. At a charge of 0 the defect has the localised hole. It is shared by two N, which close from 2.82 to 2.69 Å and hold 30% and 20% of its orbital.", "These further numbers aren't settled. The distortion that traps the hole costs 0.86 eV, so that its light would peak at 1.76 eV.", "With the Fermi level at the valence-band top, the formation energy is 3.03 eV at a charge of +1. By these runs that charge is never stable, and in a larger cell the defect may not keep it.", "N₂ and O₂ are taken as no richer than at 1000 K and 1 bar, and all else is at 0 K. With the Fermi level less than 0.61 eV below the conduction-band bottom its energy is below zero, so it would form until it had pushed the Fermi level back.", "Only the nearest neighbours are listed, so longer bonds may be left out. HSE06 often makes so wide a gap too narrow, by a few tenths of an eV or, in the widest, by over 2 eV, so levels may lie further from one edge or both than is given, and one just inside the true gap may be missed. The edges' error also passes into the formation energies of charged states, and of those with a shallow or localised carrier.", "Another form of this crystal is 2 meV per atom lower, so this one may be unstable to a distortion that this supercell can't hold."]}, "run_times": {"this_property": ["Our DFT code, r²SCAN single point (40 atoms, 3×3×3 k-mesh): 23 s on 16 vCPUs (Intel Xeon).", "Our DFT code, HSE06 single point with band energies (40 atoms, 3×3×3 k-mesh, bands at 2 k-points): 7.7 min on 32 vCPUs (Intel Xeon).", "Our DFT code, r²SCAN single point with band energies (40 atoms, 48 k-points, bands at 4 k-points): 19 s on 16 vCPUs (Intel Xeon).", "Our DFT code, r²SCAN DFPT Γ-point phonons, permittivity and Born charges with their ground state (40 atoms, 3×3×3 k-mesh, further k-points of its own for the field's response): 8.4 min on 16 vCPUs (Intel Xeon).", "pydefect, finite-size charge corrections, 18 runs: 2 to 4 s each on 4 vCPUs, summing to 44 s.", "Our DFT code, r²SCAN single point, 4 runs (80 atoms, 1 k-point): from 27 s to 89 s (both of those: charged cell) on 4 vCPUs (Intel Xeon), summing to 4.5 min.", "Our DFT code, r²SCAN single point with band energies (40 atoms, 48 k-points, bands at 12 k-points): 4.2 min on 4 vCPUs (Intel Xeon).", "Its runs, timed or not, include those on the perfect crystal, and any on an element, but not those behind its hull of competing phases."]}}